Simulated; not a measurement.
{"series": "IrH* → Ir* + H*, on the clean faces of conductors", "what_changes": "the face", "about": "These values are gathered from the members' own records, and the series may have further members that aren't given here. A pair of members is compared in the methods that have both. The methods disagree on it if two put it in opposite orders, each by more than any stated margin, and it's otherwise too close to tell if one is within that margin. Signs are counted likewise. A percentage is null where the mean size is within the margin. Agreement between methods doesn't show that they're right.", "quantities": [{"quantity": "the reaction's energy, in eV", "methods_and_checks": ["Plane-wave PAW DFT. rev-vdW-DF2 made the structures and vibrations, from starts that learned potentials proposed, and r²SCAN+rVV10, optB88-vdW and RPBE are single points on those structures. optB88-vdW is close kin to rev-vdW-DF2, so their agreement shows little, and RPBE has no dispersion, so it binds large fragments too weakly. A star marks what is adsorbed. Each fragment is alone in its cell on a clean face, where a film that grows is crowded and rough. Energies are electronic, with no zero-point energy unless they say so. Against 9 binding energies of H, O and small molecules on Ru, Rh and Ir, derived from measurements, the mean absolute error was 0.33 eV (29% of the mean size) in rev-vdW-DF2, 0.49 (43%) in r²SCAN+rVV10, 0.33 (29%) in optB88-vdW and 0.29 (25%) in RPBE. In rev-vdW-DF2, all of them were too strong. RPBE's error is mostly that of NH₃ and two alkanes, which it binds too weakly or not at all. In rev-vdW-DF2, 7 differences between them of over 0.2 eV (0.61 on average) were 25% off, and 100% had the right sign. So rev-vdW-DF2 missed our pass mark (0.2 eV and 25%, with differences under 50% off and 85% right in sign). Trends between faces are barely tested. No measured case had a halogen, a precursor or a large ligand, or was on Mo or a compound. In all 26 whole reactions that were checked against tabulated enthalpies (of metal halides, carbonyls and RuO₄), all four methods put the way from the gaseous precursor to the film too far uphill, by a mean 1.6 to 1.9 eV a molecule (47% to 57% of the mean size). Their spread doesn't show this error, and how it's shared among the steps is unknown."], "members": [{"member": "Ir(111)", "rev-vdW-DF2": 0.06, "r²SCAN+rVV10": 0.08, "optB88-vdW": 0.06, "RPBE": 0.11}, {"member": "IrAl(110)", "rev-vdW-DF2": -0.1, "r²SCAN+rVV10": -0.11, "optB88-vdW": -0.09, "RPBE": -0.11}, {"member": "IrSi(011)", "rev-vdW-DF2": 0.23, "r²SCAN+rVV10": 0.24, "optB88-vdW": 0.22, "RPBE": 0.25}], "agreement": {"margin": 0.05, "all methods but RPBE": {"on_each_member's_sign": {"agree": 3, "disagree": 0}, "on_each_pair's_order": {"agree": 3, "disagree": 0}}, "all methods": {"on_each_member's_sign": {"agree": 3, "disagree": 0}, "on_each_pair's_order": {"agree": 3, "disagree": 0}}, "r²SCAN+rVV10 against rev-vdW-DF2": {"on_each_member's_sign": {"agree": 3, "disagree": 0}, "on_each_pair's_order": {"agree": 3, "disagree": 0}, "mean_difference": 0.00667, "mean_absolute_difference_as_percent_of_the_mean_size": 10.3, "mean_absolute_difference_in_changes_between_members_as_percent_of_their_mean_size": 9.1}, "optB88-vdW against rev-vdW-DF2": {"on_each_member's_sign": {"agree": 3, "disagree": 0}, "on_each_pair's_order": {"agree": 3, "disagree": 0}, "mean_difference": 0.0, "mean_absolute_difference_as_percent_of_the_mean_size": 5.1, "mean_absolute_difference_in_changes_between_members_as_percent_of_their_mean_size": 6.1}, "RPBE against rev-vdW-DF2": {"on_each_member's_sign": {"agree": 3, "disagree": 0}, "on_each_pair's_order": {"agree": 3, "disagree": 0}, "mean_difference": 0.02, "mean_absolute_difference_as_percent_of_the_mean_size": 20.5, "mean_absolute_difference_in_changes_between_members_as_percent_of_their_mean_size": 18.2}}}, {"quantity": "the barrier, as the rise from the reactants to the highest of them, the top and the products, in eV", "methods_and_checks": ["Plane-wave PAW DFT. rev-vdW-DF2 made the structures and vibrations, from starts that learned potentials proposed, and r²SCAN+rVV10, optB88-vdW and RPBE are single points on those structures. optB88-vdW is close kin to rev-vdW-DF2, so their agreement shows little, and RPBE has no dispersion, so it binds large fragments too weakly. A star marks what is adsorbed. Each fragment is alone in its cell on a clean face, where a film that grows is crowded and rough. Energies are electronic, with no zero-point energy unless they say so. Against 15 barriers of small molecules on Ru, Rh, Ir and NiAl, derived from measurements (three are those of functionals that match molecular beams, one of them RPBE), the mean absolute error was 0.41 eV (46% of the mean size) in rev-vdW-DF2, 0.50 (55%) in r²SCAN+rVV10, 0.35 (39%) in optB88-vdW and 0.16 (18%) in RPBE. On average rev-vdW-DF2 put the 7 from the gas 0.56 eV (77%) too low, the 5 splittings on the surface 0.29 eV (31%) too low and the 3 recombinations 0.28 eV (22%) too high. In rev-vdW-DF2, 29 differences between them of over 0.2 eV (0.87 on average) were 58% off, and 86% had the right sign. So rev-vdW-DF2 missed our pass mark (0.2 eV and 25%, with differences under 50% off and 85% right in sign). RPBE met it. Trends between faces are barely tested. No measured case had a halogen, a precursor or a large ligand, or was on Mo or a silicide. In all 26 whole reactions that were checked against tabulated enthalpies (of metal halides, carbonyls and RuO₄), all four methods put the way from the gaseous precursor to the film too far uphill, by a mean 1.6 to 1.9 eV a molecule (47% to 57% of the mean size). Their spread doesn't show this error, and how it's shared among the steps is unknown."], "members": [{"member": "Ir(111)", "rev-vdW-DF2": 0.4, "r²SCAN+rVV10": 0.43, "optB88-vdW": 0.42, "RPBE": 0.46}, {"member": "IrAl(110)", "rev-vdW-DF2": 0.03, "r²SCAN+rVV10": 0.01, "optB88-vdW": 0.05, "RPBE": 0.03}, {"member": "IrSi(011)", "rev-vdW-DF2": 0.75, "r²SCAN+rVV10": 0.87, "optB88-vdW": 0.69, "RPBE": 0.73}], "agreement": {"margin": 0.05, "all methods but RPBE": {"on_each_member's_sign": {"agree": 2, "disagree": 0, "too_close_to_tell": 1}, "on_each_pair's_order": {"agree": 3, "disagree": 0}}, "all methods": {"on_each_member's_sign": {"agree": 2, "disagree": 0, "too_close_to_tell": 1}, "on_each_pair's_order": {"agree": 3, "disagree": 0}}, "r²SCAN+rVV10 against rev-vdW-DF2": {"on_each_member's_sign": {"agree": 2, "disagree": 0, "too_close_to_tell": 1}, "on_each_pair's_order": {"agree": 3, "disagree": 0}, "mean_difference": 0.0433, "mean_absolute_difference_as_percent_of_the_mean_size": 14.4, "mean_absolute_difference_in_changes_between_members_as_percent_of_their_mean_size": 19.4}, "optB88-vdW against rev-vdW-DF2": {"on_each_member's_sign": {"agree": 2, "disagree": 0, "too_close_to_tell": 1}, "on_each_pair's_order": {"agree": 3, "disagree": 0}, "mean_difference": -0.00667, "mean_absolute_difference_as_percent_of_the_mean_size": 8.5, "mean_absolute_difference_in_changes_between_members_as_percent_of_their_mean_size": 11.1}, "RPBE against rev-vdW-DF2": {"on_each_member's_sign": {"agree": 2, "disagree": 0, "too_close_to_tell": 1}, "on_each_pair's_order": {"agree": 3, "disagree": 0}, "mean_difference": 0.0133, "mean_absolute_difference_as_percent_of_the_mean_size": 6.8, "mean_absolute_difference_in_changes_between_members_as_percent_of_their_mean_size": 11.1}}}]}